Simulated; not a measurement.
{"formula": "Y2PdN2", "space_group": "I4/mmm", "property": "optical response and colour of a metal", "method": {"name": "r²SCAN", "program": "dft", "known_error": "In our tests on 21 metals, its reflectance near 633 nm missed the measured one by 4 percentage points in the median, but by 19 to 28 in copper, TiN and AuAl₂, and in an earlier test by 38 in VN."}, "notes": ["The spectrum is that of independent particles, without local fields or spin–orbit coupling. The free electrons' damping isn't calculated, but taken as 0.1 eV. The transitions between bands are smeared by 0.1 eV, and their lifetimes, which would smooth peaks and dips, are left out.", "A reflectance is a flat surface's at normal incidence, and the colour is that of its mirror reflection in daylight. They and ε are means over polarisations. The film is free-standing and has that mean ε, and the sunlight is AM1.5G. The sphere is far smaller than the wavelength, and a value for a range is a mean over photon energy. The dip is the lowest clear local minimum from 390 to 750 nm, and its place is only rough."], "caution": "Some of these results are doubtful; see the notes after them.", "values": {"unscreened_plasma_energy_of_free_electrons_eV": null, "polarisation_of_plasmon_and_onset": "none, as they are those of the mean ε", "lowest_plasmon_eV": null, "interband_onset_eV": null, "reflectance_percent": {"450 nm": 23, "550 nm": 36, "633 nm": 45, "650 nm": 47}, "permittivity_at_633_nm": {"ε1": -0.74, "ε2": 9.4}, "dip_in_reflectance": {"wavelength_nm": 420, "reflectance_percent": 21}, "interband_ε2": {"0.5 eV": 5.9, "0.75 eV": 7.4, "1 eV": 8.4, "1.25 eV": 14, "1.5 eV": 30, "2 eV": 8.8, "3 eV": 4.0, "5 eV": 4.0}, "plasmonic_quality_−ε1/ε2_at_633_nm": 0.08, "colour_CIELAB": {"L*": 67, "a*": 2, "b*": 18, "C*": 18}, "sunlight_absorbed_by_an_opaque_piece_percent": 58, "daylight_through_a_10_nm_film_percent": 51, "width_of_hyperbolic_range_eV": 0.0, "absorption_of_a_small_sphere_in_water_um2_per_um3": {"400 to 700 nm": 21, "700 to 1350 nm": 3.9}, "mean_interband_ε2_from_800_to_2500_nm": 13}, "structure": {"cell": {"a": 3.432, "c": 12.804}, "sites": [["Y", "4e", 0, 0, 0.3445], ["Pd", "2a", 0, 0, 0], ["N", "4e", 0, 0, 0.1649]], "relaxed_in": "r²SCAN", "starting_structure": "a calculated one from the Alexandria database"}, "ground_state": {"method": "r²SCAN", "program": "dft", "energy_above_hull_meV_per_atom": 8, "magnetic_order": "none"}, "notes_on_the_results": {"notes": ["In this method it is a semimetal, whose few free carriers depend on how the Fermi level is smeared. Their plasma energy comes out about 0.6 eV (0.6 across c and 0.4 along c), which is too rough to count as a value, and the plasmon gets none either.", "Up to 8 eV, the mean ε₂ of the transitions between bands has local peaks of 30 at 1.5 eV and 9.6 at 4.2 eV. It is already over 1 at 0.3 eV, the lowest energy that is looked at, so no onset is given.", "At 633 nm, by axis, ε is −3.8 + 10i across c and 5.5 + 7.7i along c. Depending on the polarisation, it reflects 52% across c and 31% along c, a contrast of 21 points.", "Between 0.5 and 5 eV, a small sphere of it in water absorbs with its most prominent peak at 2.48 eV, where its cross-section for each volume is 27 μm² per μm³ and ε is −0.04 + 5.3i for the polarisation that absorbs most. The sphere's plasmon needs ε₁ near −3.5 and a small ε₂.", "From 1.56 eV to 2.48 eV, ε₁ is negative for one polarisation and positive for another, and that is the widest of several such stretches. But to count as hyperbolic it has to be larger in size than ε₂ in both, and no such range is 0.05 eV wide. Within that stretch it comes nearest at 1.80 eV, where ε is −6.5 + 15i across c and 5.5 + 9.9i along c.", "The remaining notes are on the crystal's structure and ground state.", "The ground state's bands, in r²SCAN, touch or overlap only slightly, and that functional can close a real gap."]}, "run_times": {"this_property": ["r²SCAN single point with independent-particle optics (5 atoms, 400 k-points, 39 empty bands, k·p interpolation between the k-points): 6.8 min on 4 vCPUs (AMD EPYC)."]}}